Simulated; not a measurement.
{"formula": "Sc2AlCrO6", "space_group": "R3", "property": "magnetocrystalline anisotropy and orbital moments", "method": {"name": "r²SCAN with spin–orbit coupling, in the projected form, by second variation", "program": "dft", "known_error": "On insulators with first-row d³ or high-spin d⁵ ions in our tests, it missed the measured anisotropy by up to 0.35 meV per magnetic atom. On eight of those in the DFT code, second variation missed by up to 0.13 meV, which was half of that crystal's measured value, and gave the wrong sign for one with a tiny anisotropy. r²SCAN has no unique form for spins that can tilt. On 60 random magnets with small cells, in the DFT code but with older PAW data and coarser k-meshes, the spin–orbit part in its multicollinear form, which we trust less, differed from the projected form's by a median of 21%, and had the other sign for 6. In the projected form, second variation came within 10% of self-consistent runs for 56 of the 58 of those that had both."}, "notes": ["Spin–orbit coupling is added to the collinear state by second variation. In r²SCAN the spin moments within atomic spheres are Cr ±2.37 μB. This calculation leaves out the U, so its moments and gap differ from the ground state's. Without spin–orbit coupling, and on a rough k-mesh, the gap is about 3.4 eV.", "The anisotropy is for 0 K, and includes the dipolar energy. We haven't tested the orbital moments against measurements.", "The remaining notes are on the crystal's structure and ground state.", "In our tests on oxides, the gap in r²SCAN with a U missed measured ones by 0.5 eV on average, and was about as often too wide as too narrow.", "r²SCAN+U can choose the wrong magnetic order, or give one to a crystal that really has none."], "caution": "Some of these results are doubtful; see the notes after them.", "structure": {"cell": {"a": 5.119, "c": 13.447}, "sites": [["Sc", "3a", 0, 0, 0], ["Sc", "3a", 0, 0, 0.4986], ["Al", "3a", 0, 0, 0.2126], ["Cr", "3a", 0, 0, 0.7104], ["O", "9b", 0.0508, 0.3423, 0.281], ["O", "9b", 0.0583, 0.6999, 0.7842]], "relaxed_in": "r²SCAN+U (U = 1 eV on Cr)", "starting_structure": "a calculated one from the Alexandria database"}, "values": {"anisotropy_constant_MJ_per_m3": -0.025, "anisotropy_energy_meV_per_magnetic_atom": -0.016, "easy_plane_at_right_angles_to": "c", "direction_is_clear_of_the_known_error": false, "orbital_moments_μB": {"spins along c": {"Cr": -0.023}, "spins along a": {"Cr": -0.023}}}, "ground_state": {"method": "r²SCAN+U", "program": "dft", "energy_above_hull_meV_per_atom": 52, "magnetic_order": "antiferromagnetic"}, "notes_on_the_results": {"notes": ["In the calculated order, spins are parallel out to 5.12 Å, and opposed in all of the Cr–Cr pairs at 5.37 Å and in all at 7.42 Å. The real crystal's pattern can be another.", "The spins come out lying in the plane at right angles to c. Along c they cost 0.0160 meV per magnetic atom more, so K = −0.0252 MJ/m³. K is less than semilocal functionals usually miss by in an insulator, so which direction is easier isn't settled.", "In meV per magnetic atom, the energy along a less that along c is made of +0.0127 from spin–orbit coupling in second variation and −0.0287 from the dipolar fields between the atoms (without a sample's shape). Half the change in each element's spin–orbit energy is Sc +0.0002, Al +0.0000, Cr +0.0123, O +0.0002. That splits what two elements cause together equally between them, and would add up to the first part if second order were exact.", "Orbital moments are means over a site's atoms, projected on orthogonalised (Löwdin) atomic orbitals, in second variation, and positive where parallel to the atom's spin.", "The dipolar part is summed over the spin density of the run without spin–orbit coupling. It leaves out each atom's field on itself, taking an atom to be all the points that lie nearest to it. With touching spheres as the atoms, it would be −0.0276 meV per magnetic atom, in place of −0.0287.", "In its projected form, r²SCAN sees the spin density only along the direction that is being tested, so a tilt of the spins away from that direction has no exchange field.", "The finest k-mesh has 392 points, with a smearing of 0.05 eV. The directions are compared by their free energies at that smearing. The PAW data and the cutoff, of 594 eV, are the defaults of the DFT code."]}, "run_times": {"this_property": ["r²SCAN single point (20 atoms, 49 k-points, spin-polarised): 18 s on 4 vCPUs (Intel Xeon).", "NumPy and SciPy, dipolar sum over the spin density: 12 s on 4 vCPUs (Intel Xeon).", "r²SCAN single point with force-theorem magnetic anisotropy, continued from the converged state, 2 runs (20 atoms, 49 k-points, spin-polarised): 58 s and 2.8 min (392-point k-mesh for the non-self-consistent bands) on 4 vCPUs (Intel Xeon).", "Together these used 17 vCPU-minutes."]}}